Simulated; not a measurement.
{"formula": "ScRu4Sn6", "space_group": "I-42m", "property": "optical response and colour of a metal", "method": {"name": "r²SCAN", "program": "dft", "known_error": "In our tests on 21 metals, its reflectance near 633 nm missed the measured one by 4 percentage points in the median, but by 19 to 28 in copper, TiN and AuAl₂, and in an earlier test by 38 in VN."}, "notes": ["The spectrum is that of independent particles, without local fields or spin–orbit coupling. The free electrons' damping isn't calculated, but taken as 0.1 eV. The transitions between bands are smeared by 0.1 eV, and their lifetimes, which would smooth peaks and dips, are left out.", "A reflectance is a flat surface's at normal incidence, and the colour is that of its mirror reflection in daylight. They and ε are means over polarisations. The film is free-standing and has that mean ε, and the sunlight is AM1.5G. The sphere is far smaller than the wavelength, and a value for a range is a mean over photon energy. The dip is the lowest clear local minimum from 390 to 750 nm, and its place is only rough.", "The lowest plasmon is taken as the first energy at which ε₁ rises through zero with an ε₂ under 2, or under 5 if that zero is sharp. The strongest peak of energy loss can lie far higher. Over 8 eV ε₁ often grazes zero, so the plasmon can be many eV wide, and another zero could have counted. Its energy hasn't been tested against measurement."], "structure": {"cell": {"a": 6.817, "c": 9.796}, "sites": [["Sc", "2a", 0, 0, 0], ["Ru", "8i", 0.1775, 0.1775, 0.4248], ["Sn", "4c", 0, 0.5, 0], ["Sn", "8i", 0.1695, 0.1695, 0.7098]], "relaxed_in": "r²SCAN", "starting_structure": "a calculated one from the Alexandria database"}, "values": {"unscreened_plasma_energy_of_free_electrons_eV": 1.46, "least_unscreened_plasma_energy_over_polarisations_eV": 1.36, "polarisation_of_plasmon_and_onset": "none, as they are those of the mean ε", "lowest_plasmon_eV": 16.23, "interband_onset_eV": null, "reflectance_percent": {"450 nm": 49, "550 nm": 45, "633 nm": 44, "650 nm": 43}, "permittivity_at_633_nm": {"ε1": 12, "ε2": 15}, "dip_in_reflectance": {"wavelength_nm": 660, "reflectance_percent": 43}, "interband_ε2": {"0.5 eV": 23, "0.75 eV": 13, "1 eV": 21, "1.25 eV": 22, "1.5 eV": 20, "2 eV": 15, "3 eV": 16, "5 eV": 13}, "colour_CIELAB": {"L*": 73, "a*": 0, "b*": -4, "C*": 4}, "sunlight_absorbed_by_an_opaque_piece_percent": 53, "daylight_through_a_10_nm_film_percent": 26, "width_of_hyperbolic_range_eV": 0.0, "absorption_of_a_small_sphere_in_water_um2_per_um3": {"400 to 700 nm": 10, "700 to 1350 nm": 4.3}, "mean_interband_ε2_from_800_to_2500_nm": 19}, "ground_state": {"method": "r²SCAN", "program": "dft", "energy_above_hull_meV_per_atom": 58, "magnetic_order": "none"}, "notes_on_the_results": {"notes": ["The free electrons' plasma energy is 1.46 eV (1.5 across c and 1.4 along c). The mean ε₁ first rises through zero at 0.11 eV, but with an ε₂ of 131 that is too damped to count as a plasmon. The lowest zero that is sharp, or has little loss, is the plasmon at 16.23 eV.", "Up to 8 eV, the mean ε₂ of the transitions between bands has local peaks of 23 at 1.2 eV and 20 at 2.6 eV. It is already over 1 at 0.3 eV, the lowest energy that is looked at, so no onset is given. A clear window, in which it stays under 1 just above the plasmon, is looked for only where the plasmon lies under 5 eV.", "At 633 nm, depending on the polarisation, it reflects 44% across c and 42% along c, a contrast of 2 points.", "The absorption of a small sphere of it in water has no strong, clear peak between 0.5 and 5 eV, but rises to 40 μm² per μm³ by 5 eV. The sphere's plasmon needs ε₁ near −3.5 and a small ε₂.", "From 0.31 eV to 0.52 eV, ε₁ is negative for one polarisation and positive for another, and that is the widest of several such stretches. But to count as hyperbolic it has to be larger in size than ε₂ in both, and no such range is 0.05 eV wide. Within that stretch it comes nearest at 0.48 eV, where ε is −5.1 + 26i across c and 5.6 + 29i along c."]}, "run_times": {"this_property": ["r²SCAN single point with independent-particle optics (11 atoms, 7×7×7 k-mesh, 171 bands, k·p interpolation between the k-points): 1.9 min on 4 vCPUs (AMD EPYC)."]}}